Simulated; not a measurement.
{"material": "amorphous Si₅₆Al₃₀B₁₄ oxide", "nominal_atomic_percent": {"Al": 10.79, "B": 5.04, "O": 64.03, "Si": 20.14}, "how_its_cells_were_made": "The learned potential PET-MAD-S 1.6 cooled 6 melts of about 101 atoms (starting temperature 4200 to 4500 K) at 120 K/ps, with its pressure corrected to DFT's, to 45% of their starting temperature, and then to 300 K in a few ps. VASP, in r²SCAN+rVV10 without spin, then relaxed each glass's atoms and volume at 0 K. Springs kept the hot anions from pairing. So fast a quench leaves more disorder than a real glass has, and the composition may really crystallise or unmix.", "cell": "Number 4 of 6. One cell's values scatter about the glass's.", "atoms_in_the_cell": {"Al": 11, "B": 5, "O": 64, "Si": 20}, "structure": {"method": "A learned potential's quench, last relaxed in r²SCAN+rVV10 by our DFT code.", "cubic_cell_side_angstrom": 11.108, "positions_angstrom": {"Al": [[6.78, 4.81, 1.39], [9.42, 0.35, 1.29], [5.32, 2.92, 6.65], [9.19, 7.19, 8.89], [6.11, 5.14, 9.49], [7.41, 1.03, 10.76], [0.16, 9.96, 8.59], [2.56, 1.65, 0.94], [4.59, 1.35, 3.83], [9.42, 9.49, 10.36], [7.38, 6.86, 3.37]], "B": [[2.95, 0.13, 5.23], [1.04, 4.47, 0.69], [2.47, 8.14, 2.49], [3.72, 0.74, 7.75], [7.3, 9.16, 4.98]], "O": [[1.76, 0.15, 1.0], [5.5, 7.26, 6.62], [10.14, 0.19, 5.43], [8.11, 10.05, 4.32], [5.98, 1.02, 2.91], [1.49, 9.75, 9.92], [3.73, 4.8, 2.32], [1.88, 8.32, 3.71], [10.2, 4.0, 3.7], [0.18, 6.38, 4.01], [3.86, 8.76, 10.16], [10.47, 8.89, 4.38], [9.41, 3.21, 7.38], [3.84, 10.98, 4.28], [0.46, 5.22, 1.67], [6.07, 3.27, 1.58], [4.31, 1.98, 8.07], [1.39, 6.72, 8.67], [6.77, 8.11, 4.34], [0.92, 7.7, 6.15], [6.86, 2.41, 7.32], [7.8, 2.86, 3.64], [8.5, 1.97, 9.52], [4.74, 2.48, 5.11], [3.31, 2.12, 2.6], [10.21, 8.64, 8.88], [10.37, 1.47, 0.3], [5.16, 6.57, 9.33], [4.44, 5.94, 4.61], [3.39, 1.94, 10.62], [7.89, 7.25, 7.78], [8.04, 7.46, 1.87], [1.93, 8.66, 1.33], [6.01, 8.92, 8.63], [10.1, 5.79, 9.24], [8.42, 4.63, 1.87], [7.11, 9.35, 6.33], [6.95, 5.81, 11.06], [0.71, 4.39, 7.83], [1.66, 4.12, 3.75], [7.96, 1.52, 1.3], [10.68, 9.72, 0.51], [8.3, 10.64, 0.01], [0.53, 2.16, 6.41], [9.97, 11.05, 2.83], [7.57, 4.45, 8.85], [8.1, 5.55, 4.25], [5.1, 3.8, 9.85], [2.65, 8.74, 7.77], [1.8, 3.35, 1.21], [8.56, 7.88, 10.46], [3.62, 7.38, 2.42], [5.87, 1.24, 10.14], [1.61, 0.26, 4.92], [3.35, 0.42, 6.53], [3.08, 6.29, 6.72], [6.12, 8.25, 0.12], [1.07, 4.74, 10.49], [5.14, 4.64, 6.9], [10.08, 11.01, 9.33], [0.06, 2.25, 9.02], [0.81, 10.78, 7.3], [3.56, 10.99, 8.81], [5.96, 6.02, 2.5]], "Si": [[10.09, 1.44, 9.86], [8.62, 4.27, 3.43], [6.94, 2.18, 2.42], [4.69, 2.27, 9.76], [9.68, 10.32, 4.21], [5.3, 8.08, 9.83], [4.6, 5.99, 6.24], [0.58, 7.85, 4.56], [0.52, 5.41, 9.09], [6.64, 8.15, 7.32], [2.7, 3.63, 2.63], [8.01, 3.08, 8.19], [0.47, 0.58, 6.02], [7.43, 7.36, 0.41], [0.31, 4.95, 3.31], [4.41, 6.1, 3.03], [2.02, 7.31, 7.29], [2.97, 9.55, 9.12], [11.0, 3.03, 7.59], [1.18, 9.85, 0.54]]}}, "density": {"method": "The volume that VASP's r²SCAN+rVV10 gave after the learned potential's quench.", "known_error": "It was 4% from the measured density (root mean square) in 45 oxide glasses and dense films.", "g_per_cm3": 2.35}, "thermal_conductivity": {"method": "Calculated by the harmonic theory of Allen and Feldman, in r²SCAN+rVV10 without spin, by our plane-wave PAW DFT code. That relaxed the cell's atoms again at its volume, to 0.003 eV/Å, and found its force constants by perturbation theory, at 500 eV and Γ. They were interpolated to 4×4×4 wavevectors, with the long-ranged forces of the Born charges. A mode's diffusivity sums its couplings to the others by the heat flux, and we gave that sum's delta function a Gaussian's standard deviation of 1.5 meV, which is four spacings of the lower half of the modes. The modes have Bose–Einstein statistics, and the structure is frozen at every temperature. Anharmonicity, the long free paths of sound waves, any electrons' heat and a film's interfaces are left out.", "known_error": "It usually reads low, and it failed its check on films. For about 55 bulk oxide glasses at room temperature, it gave a median 0.8 of the measured value, and 0.65 to 1.1 for eight in ten. About a quarter of those were measured as diffusivities, which we multiplied by our own heat capacities. For 19 oxide and nitride films the median was 0.8 too, but that range was 0.5 to 1.6, and it predicted the changes between one laboratory's films no better than assuming none. In–Zn and In–Ga–Zn oxides read 0.45 to 0.75, and no oxide of Hf or Zr could be checked. Other temperatures are nearly unchecked, and the cold values can be much lower still, as Si₃N₄'s was at 100 K.", "at_300_k_w_per_m_k": 0.854, "along_x_y_and_z_at_300_k_w_per_m_k": [0.89, 0.817, 0.854], "by_temperature_w_per_m_k": {"100 K": 0.409, "150 K": 0.58, "200 K": 0.701, "250 K": 0.788, "300 K": 0.854, "400 K": 0.943, "500 K": 0.999, "600 K": 1.04}}, "dielectric_response": {"method": "Perturbation theory in r²SCAN+rVV10 by our DFT code, on a shifted 2×2×2 mesh, with the ions' part from the harmonic modes at Γ. One soft mode can dominate that part in a cell.", "known_error": "These weren't themselves checked against measurements. In 356 oxide cells both constants were a median 2% above those of a method in VASP, whose static constant erred by about 25% against measured oxides. That one was 1.6 to 1.8 times too high for five of nine films with much La or Zr, and only 0.4 to 0.6 of the four highest measured constants, those of Nb₂O₅, SrTa₂O₆, LaLuO₃ and a bismuth borate.", "electronic_dielectric_constant": 2.27, "static_dielectric_constant": 4.62, "mean_born_charges_e": {"Al": 2.65, "B": 2.28, "O": -1.63, "Si": 3.17}}, "run_times": ["r²SCAN+rVV10 relaxation, perturbation theory with a field and Allen–Feldman sums in our DFT code (100 atoms): 379 s on 16 vCPUs (AMD EPYC)."]}